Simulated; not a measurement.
{"property": "formation energy and charge levels of a defect in a 2D semiconductor or insulator", "host": "monolayer MoS₂ (2H)", "formula": "MoS2", "defect": "the atoms of CH on a site of S", "symbol": "CH_S", "series": ["Groups on a site of S, in monolayer MoS₂, with what is put in changing", "Monolayers with CH on the site of an anion, with the host changing", "CH_S in monolayer MoS₂, with the biaxial strain changing"], "method": "Plane-wave PAW DFT in our DFT code, on a free-standing monolayer that repeats only in its plane, with no symmetry and no vibrations. r²SCAN+rVV10 made 77 rough relaxations in a cell of 48 sites at one k-point, from different sites, remade bonds, random moves and net spins, and from the lowest neutral shapes among 120 relaxations in the learned potential PET-MAD and in another. r²SCAN+rVV10 relaxed the lowest few at each charge in the main cell of 108 sites at Γ, and HSE06, which has no dispersion here, relaxed the lowest few of those, and each charge's shape at the next. r²SCAN+rVV10 also tried HSE06's lowest. rev-vdW-DF2 relaxed only r²SCAN+rVV10's lowest, or failing that HSE06's. Each of these three functionals has its own lattice, which is held. Forces were brought under 0.025 eV/Å. The charges from −2 to +2 were tried. The screened hybrid is a single point on HSE06's structure. It is r²SCAN with a share of exact exchange that follows the sheet's calculated screening, from 6% at short range to 100% at long range. Spin–orbit coupling is only in the values that name it, which are single points with any moment along the normal. Each listed charge's lowest state in the main cell was tested by our DFT code's search for lower electronic states. A charged cell is corrected to a lone defect by our own form of the dielectric-slab correction (after Komsa and others, Phys. Rev. X 4, 031044), with r²SCAN+rVV10's static polarisabilities and the far atoms' potentials. The large cell has 243 sites.", "lab_check_and_known_error": "This kind missed its lab check for levels, sites and ionisation energies, and passed it for the type of doping. The levels were measured by tunnelling in Mo and W dichalcogenides on substrates, while these sheets are free, and are themselves uncertain by 0.1 to 0.35 eV. With spin–orbit shifts added, HSE06's one-electron levels missed 21 measured depths by 0.30 eV on average (14% of the gap, against a mark of 10%), mostly by being shallower, and ordered 87% of clearly different pairs rightly. Its charge transition levels missed 12 by 0.29 eV (15%), the screened hybrid's by 0.27 (14%), and both ordered only 55% rightly. HSE06 had the measured type of doping in 24 of 26 cases, and the site, shape or spin in 10 of 14, some of them measured on thicker crystals, and two hosts' ionisation energies missed by 3% on average. Before doubtful measurements were set aside those were 25 of 29, 10 of 15 and, for three hosts, 6%. No formation energy was checked against a measurement. In r²SCAN+rVV10, and mostly in Mo and W dichalcogenides, a cell about twice as large moved formation energies and levels by 0.02 eV on average (under 1% of the mean energy or gap), though a shallow carrier's can move by 0.2. In that functional VASP repeated 49 formation energies to 0.02 eV on average (0.7% of their mean size), and 99 levels to under 0.01 eV (0.3% of the gap). In 59 cases from across this kind, a search with three times the starts found an HSE06 state that was over 0.1 eV lower (4% of a typical gap) at 10 of 195 charges, by up to 0.85 eV, though at none in a Mo or W dichalcogenide.", "definitions": "A defect counts as named while its guests stay near their sites and no other atom leaves its own by most of a bond. Other defects of the same atoms, such as swaps, weren't searched in full. Charge transition levels are thermodynamic, between the lowest shapes and spins found at each charge, and include the weakly screened energy of charging a sheet in vacuum. Of the band gaps, only the screened hybrid's and G₀W₀'s have that energy too, so a level just beyond another method's edge (a negative depth) can be inside a free sheet's gap. The screened hybrid's depths can be a few tenths of an eV too large, as its gap is mostly wider than G₀W₀'s and lacks spin–orbit coupling. A substrate or a dielectric would narrow the gap, and make donors and acceptors shallower. A carrier spreads over the cell if its mean weight on the outer half of the atoms is over 60% of that on all. A charge that is only such a carrier isn't counted, and a method that doesn't hold a charge has no value for its levels. A defect that is positive at mid-gap acts as a donor, and one that is negative as an acceptor, while a neutral one may still be a deep trap. There two charges are given where a level lies within 0.1 eV, and a neutral defect's spread carrier counts as given up. The screening length is 2π times the in-plane polarisability. One-electron levels are Kohn–Sham eigenvalues above that method's valence band, aligned by the far atoms with no charge correction. They're among the ten bands on either side of the last filled one, less those that spread over the cell. Without spin or spin–orbit coupling each holds two electrons. HSE06's solid reservoirs have r²SCAN+rVV10's cells, which are scaled to its own minimum unless they hold layers, chains or molecules. In a limit that is rich in one of the host's elements, the monolayer sets the other's, and no further compound is considered. A method in which the monolayer is unstable against its elements has no such limits. Heights count from the bent sheet, and nearest atoms are in Å from the defect's middle, with z along the normal. Moments are Hirshfeld's. A small v is a vacancy.", "notes": ["CH_S(+1) has another spin within 0.05 eV in HSE06, so its spin is undecided.", "At the charge +2, HSE06 didn't hold a further hole at the defect.", "At the charge -2, r²SCAN+rVV10 didn't hold a further electron at the defect.", "In the screened hybrid the charge +1 is stable over less than 0.15 eV, which is within the method's error."], "host_values": {"lattice_constants_Å": {"HSE06": [3.15], "r²SCAN+rVV10": [3.172], "rev-vdW-DF2": [3.17]}, "bonds_in_HSE06_Å": {"Mo–S": [2.39]}, "band_gap_eV": {"HSE06": 2.22, "screened hybrid": 2.75, "r²SCAN+rVV10": 1.77, "rev-vdW-DF2": 1.73, "r²SCAN+rVV10 with spin–orbit coupling": 1.73, "G₀W₀ from r²SCAN, on HSE06's structure": 2.49}, "valence_band_from_the_vacuum_eV": {"HSE06": -6.38, "screened hybrid": -6.66, "r²SCAN+rVV10": -6.16, "rev-vdW-DF2": -6.16, "r²SCAN+rVV10 with spin–orbit coupling": -6.12}, "static_screening_length_in_r²SCAN+rVV10_Å": 42.2, "formation_energy_eV_per_formula_unit": {"HSE06": -2.92, "r²SCAN+rVV10": -2.78, "rev-vdW-DF2": -2.68}}, "formation_energy_when_neutral_eV": {"caution": "Some of these results are doubtful; see the notes after them.", "from graphite, H₂ gas and α-S": {"HSE06": 2.91, "r²SCAN+rVV10": 2.79, "rev-vdW-DF2": 2.71, "r²SCAN+rVV10 in the large cell": 2.8}, "on the two limits": "They are lower bounds, since a guest's own compounds with the host's elements may form first, which can raise them by several eV.", "Mo-rich, with C from graphite and H from H₂ gas": {"HSE06": 1.45, "r²SCAN+rVV10": 1.4, "rev-vdW-DF2": 1.38}, "S-rich, with C from graphite and H from H₂ gas": {"HSE06": 2.91, "r²SCAN+rVV10": 2.79, "rev-vdW-DF2": 2.71}, "notes_on_the_results": {"caution": ["In rev-vdW-DF2 a carrier spreads over the cell, unlike in HSE06."]}}, "charge_with_the_Fermi_level_at_mid_gap": {"HSE06": "-1", "screened hybrid": "-1", "r²SCAN+rVV10": "-1", "rev-vdW-DF2": "-1"}, "charges_stable_within_the_gap": {"HSE06": [0, -1], "screened hybrid": [1, 0, -1]}, "charge_transition_levels": [{"transition": "(+1/0)", "caution": "Some of these results are doubtful; see the notes after them.", "from_the_vacuum_eV": {"HSE06": -6.61, "screened hybrid": -6.57}, "above_the_valence_band_eV": {"HSE06": -0.23, "screened hybrid": 0.09}, "below_the_conduction_band_eV": {"HSE06": 2.46, "screened hybrid": 2.66}, "notes_on_the_results": {"caution": ["The defect overlaps its images, so this value depends on the cell's size."]}}, {"transition": "(0/-1)", "caution": "Some of these results are doubtful; see the notes after them.", "from_the_vacuum_eV": {"HSE06": -5.8, "screened hybrid": -5.77, "r²SCAN+rVV10": -5.7, "rev-vdW-DF2": -5.69, "r²SCAN+rVV10 with spin–orbit coupling": -5.68, "r²SCAN+rVV10 in the large cell": -5.71}, "above_the_valence_band_eV": {"HSE06": 0.58, "screened hybrid": 0.89, "r²SCAN+rVV10": 0.46, "rev-vdW-DF2": 0.47, "r²SCAN+rVV10 with spin–orbit coupling": 0.44, "r²SCAN+rVV10 in the large cell": 0.45}, "below_the_conduction_band_eV": {"HSE06": 1.64, "screened hybrid": 1.86, "r²SCAN+rVV10": 1.31, "rev-vdW-DF2": 1.26, "r²SCAN+rVV10 with spin–orbit coupling": 1.28, "r²SCAN+rVV10 in the large cell": 1.32}, "notes_on_the_results": {"caution": ["In rev-vdW-DF2 a carrier spreads over the cell, unlike in HSE06."]}}], "agreement_of_the_methods": "HSE06, r²SCAN+rVV10 and rev-vdW-DF2 agree on the sign of the formation energy from the elements, and span 0.20 eV, or 7% of the largest. HSE06, screened hybrid, r²SCAN+rVV10 and rev-vdW-DF2 agree on its charge at mid-gap. From the vacuum, the 2 functionals' (+1/0) levels span 0.04 eV, or 2% of HSE06's gap. From the vacuum, the 4 functionals' (0/-1) levels span 0.11 eV, or 5% of HSE06's gap.", "states": [{"charge": 1, "method": "HSE06", "net_spin_μB": 0, "structure": "One C lies 0.46 Å inwards from a site of S, with 1 H at 1.09 Å and 3 Mo at 2.10 (×2) and 2.14 Å. One H lies 0.63 Å outwards and 0.09 Å sideways from a site of S, with 1 C at 1.09 Å.", "Bader_charges_e": ["C -0.88", "H +0.08"], "one_electron_levels_in_the_gap_eV": {"HSE06": ["0.27: empty, 68% on Mo, 28% on S"]}, "charge_correction_eV": 0.71, "nearest_atoms": ["C 0.02 0.01 1.03", "H -0.02 -0.01 2.12", "Mo 0.11 -1.76 -0.09", "Mo -1.47 0.97 -0.09", "Mo 1.59 0.92 -0.11", "S 0.05 0.03 -1.70", "S -3.03 0.04 1.49", "S -1.48 -2.64 1.49", "S 3.13 0.04 1.49", "S 1.60 2.70 1.49", "S -1.49 2.73 1.51", "S 1.61 -2.65 1.51"], "next_states_found": [{"higher_by_eV": {"HSE06": 0.03}, "net_spin_μB": 2, "structure": "One C lies 0.47 Å inwards from a site of S, with 1 H at 1.09 Å and 3 Mo at 2.08 and 2.12 (×2) Å. One H lies 0.61 Å outwards and 0.05 Å sideways from a site of S, with 1 C at 1.09 Å."}]}, {"charge": 0, "method": "HSE06", "net_spin_μB": 1, "structure": "One C lies 0.46 Å inwards from a site of S, with 1 H at 1.09 Å and 3 Mo at 2.09, 2.11 and 2.13 Å. One H lies 0.62 Å outwards and 0.07 Å sideways from a site of S, with 1 C at 1.09 Å.", "largest_moments_μB": ["Mo 0.21", "Mo 0.20", "Mo 0.17", "Mo 0.10"], "Bader_charges_e": ["C -0.87", "H +0.06"], "one_electron_levels_in_the_gap_eV": {"HSE06": ["0.45: down, empty, 66% on Mo, 28% on S, 5% on C"], "r²SCAN+rVV10 with spin–orbit coupling": ["0.13: empty"]}, "nearest_atoms": ["C 0.02 0.01 1.03", "H -0.02 -0.01 2.11", "Mo 0.08 -1.76 -0.10", "Mo -1.49 0.96 -0.10", "Mo 1.57 0.92 -0.11", "S 0.04 0.03 -1.70", "S 3.12 0.03 1.49", "S -3.04 0.03 1.49", "S 1.58 2.69 1.49", "S -1.50 -2.65 1.49", "S -1.50 2.71 1.50", "S 1.59 -2.66 1.50"]}, {"charge": -1, "method": "HSE06", "net_spin_μB": 0, "structure": "One C lies 0.46 Å inwards from a site of S, with 1 H at 1.09 Å and 3 Mo at 2.10 Å. One H lies 0.63 Å outwards from a site of S, with 1 C at 1.09 Å.", "Bader_charges_e": ["C -0.87", "H +0.05"], "one_electron_levels_in_the_gap_eV": {"HSE06": ["0.03: filled, 59% on Mo, 39% on S"], "r²SCAN+rVV10 with spin–orbit coupling": ["0.06 (×2): filled"]}, "charge_correction_eV": 0.76, "nearest_atoms": ["C 0.00 0.00 1.03", "H 0.00 0.00 2.11", "Mo 0.00 -1.77 -0.11", "Mo 1.53 0.88 -0.11", "Mo -1.53 0.88 -0.11", "S 0.00 0.00 -1.72", "S 1.54 -2.67 1.49", "S 3.08 0.00 1.49", "S 1.54 2.67 1.49", "S -1.54 -2.67 1.49", "S -1.54 2.67 1.49", "S -3.08 0.00 1.49"]}], "lowest_neutral_shapes_of_the_search": [{"method": "r²SCAN+rVV10, roughly, in the small cell", "above_the_lowest_eV": 0.0, "net_spin_μB": 1, "structure": "One C lies 0.47 Å inwards from a site of S, with 1 H at 1.09 Å and 3 Mo at 2.11 (×2) and 2.13 Å. One H lies 0.62 Å outwards and 0.07 Å sideways from a site of S, with 1 C at 1.09 Å."}, {"method": "r²SCAN+rVV10, roughly, in the small cell", "above_the_lowest_eV": 1.97, "net_spin_μB": 1, "structure": "One C lies 0.57 Å inwards from a site of S, with 3 Mo at 2.04 Å. One H lies 1.26 Å beyond the sheet's outer plane of atoms, in line with a site of S along the normal, with 1 S at 1.36 Å."}, {"method": "r²SCAN+rVV10, roughly, in the small cell", "above_the_lowest_eV": 1.98, "net_spin_μB": 1, "structure": "One C lies 0.56 Å inwards and 0.05 Å sideways from a site of S, with 3 Mo at 2.03 and 2.07 (×2) Å. One H lies 0.09 Å from the sheet's middle plane, in a hollow, with 3 Mo at 1.83 Å."}], "run_times": ["r²SCAN+rVV10 single point in our DFT code (48 atoms): 16 s on 4 vCPUs (AMD EPYC).", "r²SCAN+rVV10 rough relaxations of the search, up to eight in turn, in our DFT code, 16 runs (49 atoms): 42 to 1,918 s each on 4 vCPUs (AMD EPYC, Intel Xeon).", "relaxations with a learned potential, and not DFT (49 atoms): 14 s on one shared H100.", "relaxations with the learned potential PET-MAD, and not DFT (49 atoms): 163 s on 16 vCPUs (AMD EPYC).", "r²SCAN+rVV10 single point in our DFT code, 4 runs (108 to 109 atoms): 28 to 86 s each on 16 vCPUs (AMD EPYC).", "r²SCAN+rVV10 relaxation in our DFT code, 8 runs (109 atoms): 39 to 536 s each on 16 vCPUs (AMD EPYC, Intel Xeon).", "HSE06 single point in our DFT code (108 atoms): 13 s on one H200.", "HSE06 relaxation in our DFT code, 4 runs (109 atoms): 17 to 33 s each on one H200.", "HSE06 relaxation in our DFT code (109 atoms): 870 s on 16 vCPUs (AMD EPYC).", "HSE06 search for a lower electronic state in our DFT code, 3 runs (109 atoms): 46 to 125 s each on one H200.", "screened hybrid single point in our DFT code (108 atoms): 24 s on one H200.", "screened hybrid single point with a search for a lower electronic state in our DFT code, 3 runs (109 atoms): 47 to 136 s each on one H200.", "rev-vdW-DF2 single point in our DFT code (108 atoms): 30 s on 16 vCPUs (AMD EPYC).", "rev-vdW-DF2 relaxation with a search for a lower electronic state in our DFT code, 3 runs (109 atoms): 45 to 239 s each on 16 vCPUs (AMD EPYC).", "r²SCAN+rVV10 search for a lower electronic state in our DFT code, 2 runs (109 atoms): 178 to 268 s each on 16 vCPUs (AMD EPYC).", "r²SCAN+rVV10 spin–orbit single point in our DFT code (108 atoms): 11 s on one H200.", "r²SCAN+rVV10 spin–orbit single point with a search for a lower electronic state in our DFT code (109 atoms): 39 s on one H200.", "r²SCAN+rVV10 single point in our DFT code (243 atoms): 13 s on one H100.", "r²SCAN+rVV10 relaxation in our DFT code, 2 runs (244 atoms): 20 to 39 s each on one H200.", "r²SCAN+rVV10 spin–orbit single point with a search for a lower electronic state in our DFT code (109 atoms): 22 s on one H100."]}